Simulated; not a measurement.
{"formula": "Ba2ScTaSe6", "space_group": "Fm-3m", "property": "Bader charges", "method": {"name": "r²SCAN+rVV10, with Bader's analysis of the density", "program": "our DFT code", "known_error": "In our tests on over 100 crystals, our DFT code's and VASP's mean charges of an element differed by 0.01 e in the median, and by about 0.3 e at most, in perchlorates, where our DFT code's match a calculation with all the electrons."}, "notes": ["A Bader charge is not an oxidation state: in a salt it's usually smaller, and in an alloy it also counts how the atoms share the space.", "Our own script averages the atoms' charges, and gives any maximum of the density on a bond between two like atoms of a non-metal or metalloid to those atoms.", "The values leave out spin–orbit coupling.", "The remaining notes are on the crystal's structure and ground state.", "With spin–orbit coupling a gap in r²SCAN+rVV10 is usually too narrow, so it needn't be nearer the real one than the gap without."], "caution": "The crystal's structure or ground state is in some doubt; see the notes after the results.", "structure": {"cell": {"a": 10.294}, "sites": [["Ba", "8c", 0.25, 0.25, 0.25], ["Sc", "4a", 0, 0, 0], ["Ta", "4b", 0.5, 0.5, 0.5], ["Se", "24e", 0.2539, 0, 0]], "relaxed_in": "r²SCAN+rVV10", "starting_structure": "a calculated one from the Open Quantum Materials Database"}, "values": {"mean_charges_e": {"Ba": 1.54, "Sc": 1.77, "Ta": 2.04, "Se": -1.15}, "mean_basin_volumes_Å3": {"Ba": 28.5, "Sc": 10.2, "Ta": 12.7, "Se": 32.1}}, "ground_state": {"method": "r²SCAN+rVV10", "program": "our DFT code", "energy_above_hull_meV_per_atom": 86, "magnetic_order": "none"}, "notes_on_the_results": {"notes": ["The remaining notes are on the crystal's structure and ground state.", "In r²SCAN+rVV10, a gap as narrow as this crystal's is often half the real one, or less."]}, "run_times": {"this_property": ["Our DFT code, r²SCAN+rVV10 single point with Bader charges (10 atoms, 5×5×5 k-mesh): 32 s on 4 vCPUs (Intel Xeon)."]}}